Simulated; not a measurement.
{"formula": "CaRhCu4", "space_group": "F-43m", "property": "Bader charges", "method": {"name": "r²SCAN, with Bader's analysis of the density", "program": "our DFT code", "known_error": "In our tests on over 100 crystals, our DFT code's and VASP's mean charges of an element differed by 0.01 e in the median, and by about 0.3 e at most, in perchlorates, where our DFT code's match a calculation with all the electrons."}, "notes": ["A Bader charge is not an oxidation state: in a salt it's usually smaller, and in an alloy it also counts how the atoms share the space.", "Our own script averages the atoms' charges, and gives any maximum of the density on a bond between two like atoms of a non-metal or metalloid to those atoms.", "Electrons between the atoms, as in an electride, count as an atom's unless the density has a maximum there."], "values": {"mean_charges_e": {"Ca": 1.32, "Rh": -0.66, "Cu": -0.17}, "mean_basin_volumes_Å3": {"Ca": 11.5, "Rh": 20.2, "Cu": 13.2}}, "structure": {"cell": {"a": 6.965}, "sites": [["Ca", "4a", 0, 0, 0], ["Rh", "4c", 0.25, 0.25, 0.25], ["Cu", "16e", 0.6242, 0.6242, 0.6242]], "relaxed_in": "r²SCAN", "starting_structure": "a calculated one from the Alexandria database"}, "ground_state": {"method": "r²SCAN", "program": "our DFT code", "energy_above_hull_meV_per_atom": 95, "magnetic_order": "none"}, "run_times": {"this_property": ["Our DFT code, r²SCAN single point with Bader charges (6 atoms, 1,024 k-points): 9 s on 4 vCPUs (AMD EPYC)."]}}